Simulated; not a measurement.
{"formula": "HfTiN2", "space_group": "P4/mmm", "property": "optical response and colour of a metal", "method": {"name": "r²SCAN", "program": "dft", "known_error": "In our tests on 21 metals, its reflectance near 633 nm missed the measured one by 4 percentage points in the median, but by 19 to 28 in copper, TiN and AuAl₂, and in an earlier test by 38 in VN."}, "notes": ["The spectrum is that of independent particles, without local fields or spin–orbit coupling. The free electrons' damping isn't calculated, but taken as 0.1 eV. The transitions between bands are smeared by 0.1 eV, and their lifetimes, which would smooth peaks and dips, are left out.", "A reflectance is a flat surface's at normal incidence, and the colour is that of its mirror reflection in daylight. They and ε are means over polarisations. The film is free-standing and has that mean ε, and the sunlight is AM1.5G. The sphere is far smaller than the wavelength, and a value for a range is a mean over photon energy. The dip is the lowest clear local minimum from 390 to 750 nm, and its place is only rough.", "The lowest plasmon is taken as the first energy at which ε₁ rises through zero with an ε₂ under 2, or under 5 if that zero is sharp. The strongest peak of energy loss can lie far higher."], "values": {"unscreened_plasma_energy_of_free_electrons_eV": 7.9, "polarisation_of_plasmon_and_onset": "none, as they are those of the mean ε", "lowest_plasmon_eV": 2.9, "interband_onset_eV": null, "width_of_clear_window_above_plasmon_eV": 0.0, "reflectance_percent": {"450 nm": 44, "550 nm": 81, "633 nm": 88, "650 nm": 88}, "permittivity_at_633_nm": {"ε1": -11, "ε2": 2.7}, "dip_in_reflectance": {"wavelength_nm": 400, "reflectance_percent": 9}, "interband_ε2": {"0.5 eV": 13, "0.75 eV": 5.0, "1 eV": 3.0, "1.25 eV": 2.6, "1.5 eV": 2.4, "2 eV": 1.6, "3 eV": 1.4, "5 eV": 5.1}, "plasmonic_quality_−ε1/ε2_at_633_nm": 4.2, "colour_CIELAB": {"L*": 92, "a*": -5, "b*": 33, "C*": 33}, "sunlight_absorbed_by_an_opaque_piece_percent": 20, "daylight_through_a_10_nm_film_percent": 70, "width_of_hyperbolic_range_eV": 0.0, "absorption_of_a_small_sphere_in_water_um2_per_um3": {"400 to 700 nm": 53, "700 to 1350 nm": 1.7}, "mean_interband_ε2_from_800_to_2500_nm": 4.2}, "structure": {"cell": {"a": 3.116, "c": 4.395}, "sites": [["Hf", "1a", 0, 0, 0], ["Ti", "1d", 0.5, 0.5, 0.5], ["N", "1b", 0, 0, 0.5], ["N", "1c", 0.5, 0.5, 0]], "relaxed_in": "r²SCAN", "starting_structure": "an ordered model of a disordered alloy, made by putting other elements into a structure from the Materials Project or the Crystallography Open Database and relaxing it with the learned potential PET-OMat"}, "ground_state": {"method": "r²SCAN", "program": "dft", "energy_above_hull_meV_per_atom": 46, "magnetic_order": "none"}, "notes_on_the_results": {"notes": ["With the transitions between bands, the lowest plasmon lies at 2.90 eV, where the mean ε₁ rises through zero and ε₂, with the free electrons' part, is 1.6. By axis, the lowest plasmons are: 2.94 eV across c and none under 8 eV (a zero at 2.78 eV is too damped) along c.", "The mean ε₂ of the transitions between bands is already over 1 at 0.3 eV, the lowest energy that is looked at, so no onset is given. It is over 1 at the plasmon, so no clear window, in which it would stay under 1, opens there.", "At 633 nm, depending on the polarisation, it reflects 87% across c and 91% along c, a contrast of 4 points.", "Between 0.5 and 5 eV, a small sphere of it in water absorbs with its most prominent peak at 2.55 eV, where its cross-section for each volume is 149 μm² per μm³ and ε is −3.5 + 1.4i for the polarisation that absorbs most. The sphere's plasmon needs ε₁ near −3.5 and a small ε₂.", "From 2.79 eV to 2.94 eV, ε₁ is negative for one polarisation and positive for another. But to count as hyperbolic it has to be larger in size than ε₂ in both, and no such range is 0.05 eV wide. Within that stretch it comes nearest at 2.90 eV, where ε is −0.36 + 1.1i across c and 0.71 + 2.5i along c.", "The remaining notes are on the crystal's structure and ground state.", "Another structure of this formula, one from Alexandria in space group I4_1/amd, lies 6 meV per atom below the crystal."]}, "run_times": {"this_property": ["r²SCAN single point with independent-particle optics (4 atoms, 1,372 k-points, 25 empty bands): 2.4 min on 4 vCPUs (AMD EPYC)."]}}